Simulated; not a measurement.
{"formula": "NbSbO4", "space_group": "Pna2_1", "property": "relaxed structure and ground state", "method": {"name": "revPBE+D3", "program": "dft", "in_general": "The crystal is relaxed with density functional theory in a plane-wave PAW code, using revPBE+D3, with spin. That is revPBE, a GGA functional, with the D3(BJ) correction for dispersion forces. DFT starts from a learned potential's guess (PET-MAD or PET-OMat) where that lies near the starting structure, and from the starting structure too where the guess goes far. A few collinear magnetic orders are tried wherever a moment survives, and the relaxation keeps the starting symmetry unless such an order lowers it. All this is at 0 K, for perfectly ordered crystals, without zero-point energy, spin–orbit coupling or a Hubbard U."}, "structure": {"cell": {"a": 5.574, "b": 4.911, "c": 11.847}, "sites": [["Nb", "4a", 0.1017, 0.0136, 0], ["Sb", "4a", 0.0407, 0.4609, 0.2528], ["O", "4a", 0.0731, 0.6951, 0.4341], ["O", "4a", 0.1483, 0.2102, 0.5402], ["O", "4a", 0.1426, 0.8365, 0.8365], ["O", "4a", 0.1792, 0.1648, 0.1462]], "relaxed_in": "revPBE+D3", "starting_structure": "a measured one from the Crystallography Open Database", "before_relaxation": {"space_group": "Pna2_1", "cell": {"a": 5.557, "b": 4.932, "c": 11.795}, "sites": [["Nb", "4a", 0.1055, 0.0083, 0], ["Sb", "4a", 0.0255, 0.4484, 0.2516], ["O", "4a", 0.0818, 0.7112, 0.4418], ["O", "4a", 0.1303, 0.2233, 0.5443], ["O", "4a", 0.1529, 0.8324, 0.8397], ["O", "4a", 0.1779, 0.1655, 0.1505]]}}, "values": {"volume_Å3_per_atom": 13.51, "density_g_per_cm3": 5.71, "formation_energy_eV_per_atom": -2.016, "band_gap_eV": 2.7, "least_direct_gap_eV": 2.77, "magnetic_order": "none"}, "measured": ["Measured at an unlisted temperature: a = 5.557 Å, b = 4.932 Å and c = 11.795 Å (Kristallografiya 26, 341, 1981; COD 1530606). The relaxed volume is 0.3% larger. In the measured cell, the relaxed fractional coordinates put every atom within 0.12 Å of its measured place."], "notes_on_the_results": {"notes": ["Relaxed NbSbO₄: space group Pna2_1, 24 atoms in the primitive cell, 13.51 Å³ per atom, 5.71 g/cm³", "Neighbours: Nb has 6 O at 1.84 to 2.17 Å [NbO₆ octahedron, uneven bonds, angles 76 to 101°]. Sb has 5 O (3 at 2.04 to 2.11 and 2 at 2.44 to 2.46 Å). O1 has 2 Nb at 1.90 and 2.17 Å (126° apart) and 1 Sb at 2.44 Å. O2 has 2 Nb at 1.84 and 2.09 Å (151° apart). O3 has 2 Sb at 2.04 and 2.11 Å and 1 Nb at 2.14 Å. O4 has 1 Nb at 1.93 Å and 2 Sb at 2.08 and 2.46 Å. The shortest Sb–Sb distance is 3.47 Å, Nb–Sb 3.55 Å and Nb–Nb 3.63 Å.", "Formation energy: −2.016 eV per atom, from bcc Nb (space group Im-3m), rhombohedral Sb (space group R-3m) and O₂ molecules.", "Magnetism: no moments survive from a start with parallel spins.", "Band gap (revPBE+D3): 2.70 eV, indirect, from Γ to the zone-boundary point k = (0, 0.5, 0.5). The least direct gap is 2.77 eV, at a point near k = (0, 0.18, 0). Here k is in the reciprocal axes of the conventional cell."]}, "run_times": {"this_calculation": ["revPBE+D3 single point, 2 runs (24 atoms): 25 s (36 k-points, spin-polarised) and 29 s (120 k-points) on 4 vCPUs (AMD EPYC).", "revPBE+D3 relaxation (24 atoms, 36 k-points, 8 steps): 29 s on 4 vCPUs (AMD EPYC).", "revPBE+D3 single point with band energies (24 atoms, 36 k-points, bands at 70 k-points): 24 s on 16 vCPUs (Intel Xeon).", "revPBE+D3 single point with band energies, 2 runs (24 atoms, 36 k-points): 24 s (bands at 31 k-points) and 25 s (bands at 26 k-points) on 4 vCPUs (AMD EPYC).", "s-dftd3, D3 dispersion energies at several volumes (24 atoms): 1 s on 4 vCPUs (AMD EPYC).", "Together these used 15 vCPU-minutes."]}}